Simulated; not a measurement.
{"formula": "Hf4Nb2C3S3", "space_group": "C2/c", "property": "electric field gradients and quadrupole couplings", "method": {"name": "r²SCAN", "program": "dft", "known_error": "In our tests on 74 crystals, 83 quadrupole couplings of various elements lay typically 10% from the measured ones, and within 25% four times in five, though small ones can be far off."}, "notes": ["The gradients are for atoms at rest. Vzz is the tensor's principal value of largest size. A coupling is the size of eQVzz/h, for the isotope's tabulated quadrupole moment Q (Stone, IAEA, INDC(NDS)-0833, 2021). A site's number counts its element's sites in the structure's order.", "Spin–orbit coupling is left out, which can move the gradients at and beside Hf. In our tests it moved some heavy elements' by next to nothing, and Bi's in Bi₂Se₃ by over half."], "structure": {"cell": {"a": 10.086, "b": 5.842, "c": 12.277, "beta": 105.85}, "sites": [["Hf", "8f", 0.1165, 0.0847, 0.1006], ["Hf", "8f", 0.2173, 0.0824, 0.3994], ["Nb", "8f", 0.0517, 0.4178, 0.9082], ["C", "4c", 0.25, 0.25, 0], ["C", "8f", 0.0851, 0.2445, 0.5001], ["S", "4e", 0, 0.909, 0.25], ["S", "8f", 0.1627, 0.4201, 0.25]], "relaxed_in": "r²SCAN", "starting_structure": "a calculated one from the Open Quantum Materials Database"}, "values": {"sites": {"Hf1": {"Vzz_1e21_V_per_m2": 2.26, "asymmetry": 0.14, "isotope": "177Hf", "quadrupole_coupling_size_MHz": 184, "highest_NQR_line_MHz": 39.3}, "Hf2": {"Vzz_1e21_V_per_m2": 2.37, "asymmetry": 0.27, "isotope": "177Hf", "quadrupole_coupling_size_MHz": 193, "highest_NQR_line_MHz": 41.1}, "Nb": {"Vzz_1e21_V_per_m2": 2.82, "asymmetry": 0.24, "Vzz_axis": "at 64° to its shortest bond (to C)", "isotope": "93Nb", "quadrupole_coupling_size_MHz": 21.8, "highest_NQR_line_MHz": 3.62}, "C1": {"Vzz_1e21_V_per_m2": 0.38, "asymmetry": 0.35}, "C2": {"Vzz_1e21_V_per_m2": 0.45, "asymmetry": 0.14}, "S1": {"Vzz_1e21_V_per_m2": 2.97, "asymmetry": 0.66, "isotope": "33S", "quadrupole_coupling_size_MHz": 4.99, "highest_NQR_line_MHz": 2.67}, "S2": {"Vzz_1e21_V_per_m2": 3.07, "asymmetry": 0.52, "isotope": "33S", "quadrupole_coupling_size_MHz": 5.15, "highest_NQR_line_MHz": 2.69}}}, "ground_state": {"method": "r²SCAN", "program": "dft", "energy_above_hull_meV_per_atom": 3, "magnetic_order": "none"}, "notes_on_the_results": {"notes": ["By Löwdin's projections, Nb's d orbitals hold 4.13 electrons, and dxy + dx²−y² − (dxz + dyz)/2 − dz² is +0.09, with z along the axis of Vzz. These counts move charge from anions to cations, so they compare only between sites with like neighbours, and to about 0.03 electron. A positive imbalance makes Vzz more positive, but uneven p orbitals, which aren't counted, often outweigh it.", "At Hf1, Hf2, C1, C2, S1 and S2, a coarser mesh of k-points may change the gradient by up to a quarter, or by 0.04 × 10²¹ V/m² where it is small."]}, "run_times": {"this_property": ["r²SCAN single point with electric field gradients, 2 runs (24 atoms): 27 s (288 k-points) and 66 s (605 k-points) on 16 vCPUs.", "r²SCAN single point (24 atoms, 288 k-points): 38 s on 16 vCPUs (AMD EPYC).", "Together these used 35 vCPU-minutes."]}}